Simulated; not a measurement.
{"formula": "ZrMoSi", "space_group": "Pnma", "property": "vacancy", "of": {"defect": "Si vacancy", "charge": 0}, "method": {"name": "r²SCAN supercell, relaxed in a fixed cell", "program": "dft", "known_error": "In 25 pure metals the vacancy's energy was 0.3 eV from the measured one on average and up to 1.1 eV off; no alloy or metallic compound was checked, and of magnetic compounds only two oxides, whose O vacancies were 0.3 and 0.9 eV too high."}, "notes": ["It is in a supercell of 48 atoms that repeats every 9.9 Å.", "In the compound the chemical potential of Si is at most its element's, and wherever it is lower, the vacancy costs less by as much."], "caution": "Some of these results are doubtful; see the notes after them.", "values": {"formation_energy_with_its_atom_put_in_its_element_eV": 4.15, "the_same_with_no_atom_moved_eV": 4.25, "element_as": "Si (space group Fd-3m)", "change_of_net_moment_muB": null}, "structure": {"cell": {"a": 6.979, "b": 3.527, "c": 8.219}, "sites": [["Zr", "4c", 0.0432, 0.25, 0.1679], ["Mo", "4c", 0.131, 0.25, 0.561], ["Si", "4c", 0.257, 0.25, 0.8631]], "relaxed_in": "r²SCAN", "starting_structure": "a calculated one from the Materials Project"}, "ground_state": {"method": "r²SCAN", "program": "dft", "energy_above_hull_meV_per_atom": 0, "magnetic_order": "none"}, "notes_on_the_results": {"notes": ["Relaxing moves the nearest atoms: 4 Mo by 0.03 Å inwards on average; 5 Zr by 0.02 Å inwards on average.", "A learned potential (PET-OMat) gave DFT its first guess, and found no other low minimum by pushing the atoms around this vacancy.", "It came out with a moment of 0.6 μB, which isn't settled, since r²SCAN gives false moments to some non-magnetic metals."]}, "run_times": {"this_property": ["The learned potential PET-OMat, relaxations of a supercell with a vacancy (47 atoms, 1 defect position): 20 s on 16 vCPUs (AMD EPYC).", "r²SCAN relaxation in a fixed cell, 3 runs (3×3×3 k-mesh): from 33 s (48 atoms, 4 steps) to 82 s (47 atoms, spin-polarised, 4 steps) on 16 vCPUs (AMD EPYC), summing to 2.7 min.", "r²SCAN single point, 5 runs: from 14 s (12 atoms, 864 k-points) to 4.7 min (47 atoms, 6×6×6 k-mesh, spin-polarised) on 16 vCPUs (AMD EPYC), summing to 8.0 min.", "r²SCAN single point (12 atoms, 108 k-points): 11 s on 4 vCPUs (AMD EPYC).", "Together these used 3.0 vCPU-hours.", "Its runs, timed or not, include those on the perfect crystal, but not any shared ones behind its element's energy."]}}